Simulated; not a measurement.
{"formula": "EuMoF6", "space_group": "R-3", "property": "Mössbauer parameters", "of": {"nucleus": "151Eu"}, "method": {"name": "r²SCAN", "program": "dft", "known_error": "In our tests its isomer shifts missed 26 measured ones by 1.3 mm/s on average, of a range of 14."}, "notes": ["The parameters are for atoms at rest. Velocities are for the γ ray of 21.54 keV. They are calculated without the U, on the structure and in the magnetic order that r²SCAN+U gave. The coupling is eQVzz, for the ground level's tabulated quadrupole moment Q of +903 mb (Stone, IAEA, INDC(NDS)-0833, 2021).", "The isomer shift is against EuF₃, from the density at the nucleus by a straight line that is fitted to the measured shifts of 26 sites. It spreads the shifts of Eu(II) about half as widely again as they are measured. For Eu(III) it has held only in oxides and a fluoride. Beside Cl and Br, r²SCAN left that ion partly divalent, and its shift 4 mm/s too low. We haven't compared this nucleus's calculated couplings with measured ones.", "Spin–orbit coupling is left out, which can move the gradients at and beside Eu. In our tests it moved some heavy elements' by next to nothing, and Bi's in Bi₂Se₃ by over half.", "The gradients are those of the magnetic state, whose order, uneven filling of the orbitals or slight distortion can give a site a gradient or an asymmetry that the structure's symmetry forbids.", "In a metal, Eu that is really trivalent or of intermediate valence can come out too nearly divalent, with a shift that is several mm/s too low.", "The remaining notes are on the crystal's structure and ground state.", "r²SCAN can make the volume of a compound of divalent Eu 5% too small. It also binds trivalent Eu too weakly, by about 0.6 eV for each Eu atom beyond its usual error, in our test against measurement.", "r²SCAN+U can choose the wrong magnetic order, or give one to a crystal that really has none."], "caution": "The crystal's structure or ground state is in some doubt; see the notes after the results.", "values": {"sites": {"Eu": {"isomer_shift_mm_per_s": -4.5, "quadrupole_coupling_mm_per_s": null}}}, "structure": {"cell": {"a": 5.541, "c": 15.305}, "sites": [["Eu", "3a", 0, 0, 0], ["Mo", "3b", 0, 0, 0.5], ["F", "18f", 0.0213, 0.3884, 0.2452]], "relaxed_in": "r²SCAN+U (U = 2.7 eV on Mo)", "starting_structure": "a guess, made by putting other elements into another crystal's structure, and relaxing or resizing it with learned potentials"}, "ground_state": {"method": "r²SCAN+U", "program": "dft", "energy_above_hull_meV_per_atom": 46, "magnetic_order": "ferromagnetic", "kind_of_order_is_decided_in_this_method": false}, "notes_on_the_results": {"notes": ["At Eu the calculation gives a quadrupole coupling eQVzz of ±5.79 mm/s, from Vzz = ±4.61 and η = 1.00, with Vzz in 10²¹ V/m².", "No quadrupole coupling is given as a value, since the f shell isn't half full, and this calculation can't be relied on for which of its orbitals are filled.", "No hyperfine field is given, since in our tests at Eu and Gd its contact part was 3 to 8 times the whole measured field.", "The remaining notes are on the crystal's structure and ground state.", "Its Eu has a moment of about 6 μB, which marks it as trivalent, or nearly so. The real trivalent ion has no moment in its ground state, since its orbital moment, which is left out here, cancels its spin. r²SCAN+U also puts its one empty majority-spin 4f level at or just above the Fermi level, which closes any real gap or makes it far too narrow.", "The magnetic order is undecided, since the lowest states are too close to rank with confidence.", "In its magnetic order, a distortion strains the crystal by up to 2.5% and shifts atoms by up to 0.06 Å, which is averaged out in the structure that is given.", "The electrons with a U may settle in several states, and this is the lowest that a search found in this cell.", "r²SCAN puts europium's filled 4f states too high, which often closes a gap, and then makes its magnetic order unreliable. In that functional the crystal's electrons nearly fill whole bands, so the real one may well be a semiconductor."]}, "run_times": {"this_property": ["r²SCAN single point (8 atoms, 80 k-points, spin-polarised): 73 s on 4 vCPUs (Intel Xeon).", "r²SCAN single point (8 atoms, 648 k-points, spin-polarised): 22 s on 16 vCPUs (AMD EPYC).", "r²SCAN single point with electric field gradients, 2 runs (8 atoms, spin-polarised): 3.8 min (1,584 k-points) and 14 min (3,150 k-points) on 16 vCPUs (Intel Xeon).", "Together these used 5.0 vCPU-hours."]}}